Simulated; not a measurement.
{"material": "amorphous CaO on monolayer WSe₂", "family": "amorphous insulators on monolayer channels", "design": {"channel": "WSe2", "host": "Ca", "guest": null, "share": 0.5, "nitrogen": 0}, "what": "one periodic stack of partly crystallised CaO and monolayer WSe₂, with two interfaces", "formula": "Ca66W12H8O70Se24", "method": "A stack is periodic, with one perfect trigonal prismatic sheet of 12 formula units between the two faces of a film of the insulator. The film was melted and quenched alone by the learned potential PET-MAD, with every mass set to 25 u, and four hydrogens on each face, which extra anions balance (two H₂O in an oxide). Restraints kept it within 21 Å, the anions apart, and each hydrogen on an anion near its face. That potential, with D3's dispersion, laid the sheet on the film and set the stack's height. Then r²SCAN+rVV10 relaxed its atoms for up to about eight steps at Γ, and r²SCAN at one other k-point lined up the sheet and the film's middle by the potentials at their atoms. The insulator's edges are medians over 6 cells of the glass alone, which PET-MAD quenched and r²SCAN relaxed. They are from PBE0 with 1/ε∞ of exact exchange, in one snapshot of PET-MAD's zero-point and 300 K vibrations. The sheet is cut from the 2H crystal, as r²SCAN+rVV10 relaxes that. Its edges are the free sheet's in HSE06, each moved as spin–orbit coupling moves r²SCAN's. The code is our DFT code, but for the crystal, the spin–orbit shifts and the glass's ε∞, which are VASP's.", "check_against_measurements": {"summary": "This method failed its check, against 20 barriers for holes by photoemission on MoS₂ and WS₂ of one or more layers. A change of insulator was 1.31 eV off (root mean square), where 0.5 was allowed and predicting no change gives 1.28. The values were 1.0 eV off, and the worst, one each of TiO₂ and ZnO, 2.5 eV. Three changes of channel on silica were 0.95 eV off, against 0.57. Six conduction edges by internal photoemission were from 0.4 eV too low to 1.4 eV too high. These figures are from before hydrogen was tethered to the anions in the melt. The channel's gap, which the barrier for electrons subtracts, is unchecked, as are the density, the permittivity and the bonds.", "properties": {}}, "caveats": ["The barriers rest on the dipoles of the film's faces, which the potential and the assumed amount of hydrogen set, and the standard errors leave that out. The potential feels no long-range field, and nothing keeps a film unpolarised. So a stack's barriers are for the film's middle, between faces whose own can differ by 2 eV. An insulator that is grown on a sheet may meet it quite differently, and its screening of the sheet's gap isn't included.", "A stack has a gap if r²SCAN gives it over 0.3 eV at its one k-point. The others are averaged in, and the mean is unsound if they are the majority.", "By our own rule, a cell is partly crystallised if its cations' strongest Bragg peak is over half a perfect crystal's. Glassy ones have 0.15 to 0.4 of it, and some lie between.", "The hybrid's gaps of these glasses can miss those of real films by about 2 eV either way. Silica's is 9.9 eV against a measured 8.9 (Afanas'ev and Stesmans, 2000).", "The quick quench leaves defects in some films, such as molecules of water, or silicon with under four anions."], "caution": "Some of these results are doubtful; see the notes after them.", "this_stack": {"electron_barrier_ev": 2.61, "hole_barrier_ev": 0.395, "r2scan_gap_at_one_k_point_ev": 0.494}, "mean_of_all_stacks": {"electron_barrier_ev": 2.471, "hole_barrier_ev": 0.534, "percent_with_a_gap": 81.25}, "partly_crystallised": true, "strongest_bragg_peak_of_the_cations": 0.568, "closest_pair_across_without_hydrogen": {"atoms": "Se–O", "angstrom": 2.95}, "hydrogens_on_no_anion": 0, "oxygens_with_two_or_more_hydrogens": 0, "quench_ps": 15.0, "structure_from_learned_potential": {"lattice_angstrom": [[11.424, 0.0, 0.0], [-5.712, 9.894, 0.0], [0.0, 0.0, 26.097]], "sites_fractional": [["W", 0.153, 0.6588, 0.0583], ["Se", 0.819, 0.3252, 0.9946], ["Se", 0.8201, 0.3265, 0.1226], ["W", 0.3191, 0.992, 0.0568], ["Se", 0.987, 0.6567, 0.9938], ["Se", 0.9863, 0.6605, 0.1212], ["W", 0.1515, 0.1598, 0.0558], ["Se", 0.8176, 0.8257, 0.994], ["Se", 0.8203, 0.8259, 0.1206], ["W", 0.3198, 0.493, 0.0577], ["Se", 0.9848, 0.1601, 0.9928], ["Se", 0.9873, 0.159, 0.1211], ["W", 0.4845, 0.8243, 0.0588], ["Se", 0.1517, 0.4915, 0.9947], ["Se", 0.1529, 0.4918, 0.122], ["W", 0.4871, 0.3271, 0.057], ["Se", 0.1534, 0.9923, 0.9923], ["Se", 0.1484, 0.9913, 0.118], ["W", 0.6515, 0.6591, 0.0575], ["Se", 0.3209, 0.3277, 0.9933], ["Se", 0.3182, 0.3238, 0.1204], ["W", 0.8209, 0.994, 0.0576], ["Se", 0.4854, 0.66, 0.994], ["Se", 0.4858, 0.6581, 0.1222], ["W", 0.6538, 0.1608, 0.0587], ["Se", 0.3195, 0.8242, 0.9942], ["Se", 0.3185, 0.8272, 0.1219], ["W", 0.8198, 0.4923, 0.0581], ["Se", 0.4875, 0.1594, 0.9939], ["Se", 0.486, 0.1604, 0.1203], ["W", 0.9851, 0.8242, 0.0558], ["Se", 0.6543, 0.4939, 0.9942], ["Se", 0.6525, 0.4931, 0.1213], ["W", 0.9853, 0.325, 0.0582], ["Se", 0.6512, 0.9931, 0.997], ["Se", 0.6539, 0.9925, 0.1219], ["O", 0.1987, 0.2472, 0.8585], ["Ca", 0.8377, 0.0784, 0.4275], ["O", 0.913, 0.9265, 0.4311], ["O", 0.0506, 0.9769, 0.8573], ["Ca", 0.1966, 0.5234, 0.4317], ["O", 0.1615, 0.7204, 0.2725], ["Ca", 0.3024, 0.0917, 0.6866], ["O", 0.4248, 0.9731, 0.6941], ["Ca", 0.7634, 0.0578, 0.6074], ["Ca", 0.4905, 0.802, 0.6877], ["O", 0.5341, 0.2091, 0.3093], ["O", 0.9499, 0.7387, 0.3439], ["O", 0.4149, 0.5349, 0.5972], ["Ca", 0.6255, 0.217, 0.5139], ["Ca", 0.2326, 0.2578, 0.7667], ["Ca", 0.6417, 0.7073, 0.6007], ["Ca", 0.8705, 0.4014, 0.432], ["O", 0.7536, 0.0494, 0.7022], ["Ca", 0.2178, 0.9903, 0.5178], ["Ca", 0.6985, 0.2334, 0.8733], ["O", 0.9555, 0.7521, 0.6992], ["Ca", 0.0139, 0.2915, 0.3349], ["Ca", 0.4257, 0.0086, 0.2681], ["Ca", 0.9973, 0.9777, 0.3448], ["O", 0.6527, 0.9368, 0.8808], ["Ca", 0.5866, 0.897, 0.5068], ["O", 0.6237, 0.6845, 0.6919], ["O", 0.1702, 0.499, 0.5307], ["Ca", 0.7512, 0.5494, 0.6961], ["Ca", 0.2592, 0.5609, 0.7771], ["Ca", 0.8484, 0.896, 0.6978], ["O", 0.939, 0.7308, 0.8753], ["O", 0.8251, 0.3491, 0.3468], ["Ca", 0.9056, 0.934, 0.52], ["Ca", 0.1085, 0.6663, 0.8697], ["Ca", 0.4538, 0.7507, 0.3714], ["Ca", 0.1854, 0.8084, 0.3534], ["Ca", 0.3312, 0.8959, 0.775], ["O", 0.283, 0.0548, 0.2172], ["O", 0.4149, 0.9243, 0.3501], ["O", 0.5261, 0.3483, 0.5288], ["O", 0.1723, 0.2181, 0.3471], ["Ca", 0.4232, 0.9552, 0.438], ["Ca", 0.2811, 0.0646, 0.8625], ["Ca", 0.5248, 0.4537, 0.457], ["Ca", 0.6815, 0.0007, 0.7867], ["O", 0.647, 0.7166, 0.5105], ["O", 0.9981, 0.2725, 0.6151], ["O", 0.8049, 0.8744, 0.7892], ["Ca", 0.7423, 0.5292, 0.8724], ["Ca", 0.4246, 0.9692, 0.604], ["O", 0.1891, 0.9894, 0.3086], ["Ca", 0.7006, 0.7537, 0.424], ["Ca", 0.4179, 0.4792, 0.6798], ["O", 0.0567, 0.6095, 0.4276], ["O", 0.868, 0.1489, 0.8522], ["O", 0.1262, 0.1394, 0.5263], ["Ca", 0.6509, 0.0896, 0.3509], ["O", 0.2127, 0.9776, 0.6095], ["Ca", 0.9846, 0.0768, 0.8016], ["O", 0.5535, 0.8618, 0.5998], ["Ca", 0.4155, 0.4436, 0.8704], ["O", 0.0572, 0.1042, 0.7144], ["Ca", 0.9656, 0.2518, 0.702], ["Ca", 0.974, 0.7527, 0.4306], ["O", 0.893, 0.8776, 0.2634], ["Ca", 0.2098, 0.1854, 0.2624], ["O", 0.7742, 0.5181, 0.2605], ["O", 0.3077, 0.8807, 0.861], ["O", 0.5432, 0.3184, 0.87], ["O", 0.0151, 0.2979, 0.4329], ["O", 0.4083, 0.4581, 0.7778], ["O", 0.614, 0.6367, 0.868], ["O", 0.2513, 0.5634, 0.8658], ["Ca", 0.7683, 0.5651, 0.523], ["O", 0.34, 0.4272, 0.2532], ["Ca", 0.8659, 0.41, 0.6087], ["Ca", 0.5497, 0.3357, 0.6133], ["Ca", 0.0927, 0.1167, 0.6199], ["Ca", 0.3236, 0.3339, 0.5522], ["O", 0.4753, 0.7982, 0.7824], ["O", 0.6733, 0.205, 0.7887], ["O", 0.8507, 0.0751, 0.3405], ["Ca", 0.345, 0.1174, 0.3637], ["Ca", 0.0842, 0.6366, 0.6947], ["Ca", 0.189, 0.2273, 0.4346], ["O", 0.5571, 0.3295, 0.6982], ["O", 0.2808, 0.5964, 0.692], ["Ca", 0.9615, 0.554, 0.3104], ["O", 0.3133, 0.2699, 0.64], ["O", 0.8009, 0.0691, 0.5196], ["Ca", 0.2097, 0.5534, 0.2603], ["Ca", 0.0774, 0.8524, 0.2458], ["Ca", 0.4297, 0.7729, 0.8702], ["O", 0.5771, 0.6425, 0.3547], ["Ca", 0.8829, 0.4221, 0.7822], ["O", 0.6466, 0.0655, 0.2592], ["Ca", 0.5385, 0.3094, 0.783], ["O", 0.3251, 0.4276, 0.4718], ["O", 0.1128, 0.6765, 0.7815], ["O", 0.0721, 0.3391, 0.7792], ["O", 0.4286, 0.3192, 0.3955], ["Ca", 0.9998, 0.783, 0.6118], ["Ca", 0.3947, 0.6135, 0.5187], ["O", 0.0678, 0.6182, 0.6094], ["O", 0.2533, 0.5454, 0.3461], ["O", 0.4376, 0.0041, 0.5211], ["O", 0.2236, 0.9617, 0.4294], ["O", 0.9887, 0.7757, 0.5224], ["O", 0.6265, 0.9133, 0.4198], ["Ca", 0.7455, 0.2909, 0.2627], ["Ca", 0.636, 0.3572, 0.3714], ["O", 0.875, 0.9161, 0.6102], ["O", 0.0274, 0.1981, 0.2421], ["Ca", 0.608, 0.6637, 0.7811], ["O", 0.8588, 0.4156, 0.521], ["Ca", 0.9577, 0.7605, 0.7847], ["Ca", 0.8175, 0.0225, 0.2559], ["O", 0.3179, 0.1096, 0.7773], ["Ca", 0.7987, 0.8379, 0.8769], ["O", 0.7598, 0.5447, 0.7849], ["Ca", 0.758, 0.6878, 0.3027], ["O", 0.6326, 0.194, 0.4281], ["O", 0.3746, 0.735, 0.4567], ["O", 0.8897, 0.4166, 0.6967], ["O", 0.7499, 0.5553, 0.4361], ["O", 0.8991, 0.4344, 0.8684], ["Ca", 0.077, 0.6238, 0.5194], ["Ca", 0.6392, 0.178, 0.6982], ["O", 0.9942, 0.4046, 0.262], ["Ca", 0.9997, 0.2825, 0.523], ["Ca", 0.191, 0.5038, 0.614], ["O", 0.7454, 0.5469, 0.6094], ["Ca", 0.0598, 0.3564, 0.8675], ["Ca", 0.3774, 0.4409, 0.3407], ["O", 0.6455, 0.1947, 0.6091], ["H", 0.4031, 0.4503, 0.2256], ["H", 0.3203, 0.0823, 0.1835], ["H", 0.0198, 0.2813, 0.2403], ["H", 0.7653, 0.5296, 0.2245], ["H", 0.8033, 0.0732, 0.873], ["H", 0.9996, 0.8356, 0.8742], ["H", 0.1383, 0.1558, 0.8723], ["H", 0.6502, 0.9572, 0.9167]]}, "structure_after_r2scan": {"lattice_angstrom": [[11.424, 0.0, 0.0], [-5.712, 9.894, 0.0], [0.0, 0.0, 26.097]], "sites_fractional": [["W", 0.1239, 0.5816, 0.0594], ["Se", 0.7918, 0.2485, 0.9955], ["Se", 0.7922, 0.2498, 0.1245], ["W", 0.2919, 0.9158, 0.0592], ["Se", 0.958, 0.5819, 0.9948], ["Se", 0.9581, 0.5825, 0.1236], ["W", 0.1233, 0.082, 0.0592], ["Se", 0.791, 0.7496, 0.9954], ["Se", 0.7918, 0.7482, 0.1239], ["W", 0.2903, 0.4165, 0.059], ["Se", 0.9574, 0.0821, 0.9951], ["Se", 0.959, 0.0824, 0.1247], ["W", 0.4559, 0.7471, 0.0601], ["Se", 0.1226, 0.4143, 0.9952], ["Se", 0.1243, 0.4156, 0.1242], ["W", 0.4588, 0.2494, 0.0589], ["Se", 0.1249, 0.9156, 0.9948], ["Se", 0.1222, 0.9133, 0.1223], ["W", 0.6244, 0.5829, 0.0593], ["Se", 0.2913, 0.249, 0.995], ["Se", 0.2908, 0.2511, 0.1225], ["W", 0.7933, 0.9162, 0.0603], ["Se", 0.4575, 0.5825, 0.9951], ["Se", 0.4572, 0.5814, 0.1237], ["W", 0.626, 0.0836, 0.0601], ["Se", 0.291, 0.7489, 0.9953], ["Se", 0.2899, 0.7487, 0.124], ["W", 0.7922, 0.416, 0.0594], ["Se", 0.4593, 0.0826, 0.995], ["Se", 0.4602, 0.0828, 0.1229], ["W", 0.9571, 0.7477, 0.0586], ["Se", 0.6256, 0.4168, 0.9952], ["Se", 0.6246, 0.4158, 0.1234], ["W", 0.9579, 0.248, 0.0602], ["Se", 0.6244, 0.9142, 0.9982], ["Se", 0.6248, 0.9157, 0.1244], ["O", 0.2085, 0.2624, 0.8561], ["Ca", 0.8444, 0.0992, 0.4268], ["O", 0.9201, 0.948, 0.4298], ["O", 0.059, 0.975, 0.8567], ["Ca", 0.2043, 0.5458, 0.4321], ["O", 0.17, 0.7399, 0.2721], ["Ca", 0.3057, 0.1068, 0.6855], ["O", 0.4315, 0.9912, 0.6942], ["Ca", 0.771, 0.0775, 0.6065], ["Ca", 0.5006, 0.8236, 0.6868], ["O", 0.5413, 0.2299, 0.3082], ["O", 0.9591, 0.7621, 0.341], ["O", 0.4233, 0.5561, 0.5967], ["Ca", 0.633, 0.2377, 0.5133], ["Ca", 0.2423, 0.2822, 0.7617], ["Ca", 0.6506, 0.728, 0.5994], ["Ca", 0.8767, 0.4231, 0.4318], ["O", 0.7594, 0.066, 0.702], ["Ca", 0.2242, 0.0078, 0.5168], ["Ca", 0.6863, 0.2393, 0.8732], ["O", 0.9645, 0.7705, 0.7013], ["Ca", 0.0221, 0.3191, 0.3375], ["Ca", 0.428, 0.0299, 0.2673], ["Ca", 0.0037, 0.0002, 0.3444], ["O", 0.6513, 0.9868, 0.8812], ["Ca", 0.5954, 0.9168, 0.5057], ["O", 0.6342, 0.7046, 0.6921], ["O", 0.1769, 0.5207, 0.531], ["Ca", 0.7587, 0.5692, 0.6962], ["Ca", 0.2665, 0.5812, 0.7763], ["Ca", 0.8567, 0.9131, 0.697], ["O", 0.9426, 0.7334, 0.8813], ["O", 0.8307, 0.3708, 0.3461], ["Ca", 0.9147, 0.9545, 0.5191], ["Ca", 0.1206, 0.6831, 0.8703], ["Ca", 0.4605, 0.7715, 0.3705], ["Ca", 0.1951, 0.8295, 0.354], ["Ca", 0.3415, 0.9157, 0.7745], ["O", 0.2751, 0.0648, 0.2135], ["O", 0.4231, 0.9473, 0.349], ["O", 0.5376, 0.3726, 0.5285], ["O", 0.1761, 0.2379, 0.3448], ["Ca", 0.4319, 0.9761, 0.4376], ["Ca", 0.2885, 0.0826, 0.8609], ["Ca", 0.5315, 0.4777, 0.4567], ["Ca", 0.6976, 0.0219, 0.7864], ["O", 0.6539, 0.7357, 0.5094], ["O", 0.0024, 0.2917, 0.615], ["O", 0.8173, 0.8895, 0.7895], ["Ca", 0.7415, 0.5442, 0.8738], ["Ca", 0.4345, 0.9907, 0.6031], ["O", 0.1987, 0.0124, 0.3073], ["Ca", 0.707, 0.7745, 0.4231], ["Ca", 0.4283, 0.5033, 0.6784], ["O", 0.0635, 0.631, 0.426], ["O", 0.8961, 0.1416, 0.8541], ["O", 0.1346, 0.1599, 0.5259], ["Ca", 0.656, 0.1097, 0.3502], ["O", 0.2188, 0.9962, 0.609], ["Ca", 0.0087, 0.0841, 0.7998], ["O", 0.5617, 0.8815, 0.5992], ["Ca", 0.4137, 0.4707, 0.868], ["O", 0.0647, 0.1207, 0.7123], ["Ca", 0.9701, 0.2674, 0.7017], ["Ca", 0.9806, 0.7729, 0.4296], ["O", 0.8941, 0.8975, 0.2615], ["Ca", 0.2121, 0.2034, 0.2603], ["O", 0.7885, 0.5426, 0.2574], ["O", 0.316, 0.8951, 0.8617], ["O", 0.5444, 0.331, 0.871], ["O", 0.0217, 0.3196, 0.4324], ["O", 0.4178, 0.4797, 0.7788], ["O", 0.6191, 0.6672, 0.8707], ["O", 0.2628, 0.5763, 0.867], ["Ca", 0.7733, 0.5833, 0.5226], ["O", 0.3421, 0.4445, 0.2519], ["Ca", 0.8725, 0.4279, 0.6088], ["Ca", 0.5588, 0.3573, 0.6133], ["Ca", 0.0999, 0.1362, 0.6186], ["Ca", 0.3329, 0.3546, 0.5518], ["O", 0.4876, 0.8184, 0.7825], ["O", 0.6801, 0.2207, 0.789], ["O", 0.8593, 0.1011, 0.338], ["Ca", 0.3513, 0.1377, 0.3635], ["Ca", 0.0891, 0.6527, 0.6953], ["Ca", 0.1964, 0.2486, 0.4343], ["O", 0.5671, 0.351, 0.6987], ["O", 0.2909, 0.617, 0.692], ["Ca", 0.9707, 0.5746, 0.3108], ["O", 0.3202, 0.2909, 0.6414], ["O", 0.809, 0.089, 0.5187], ["Ca", 0.2182, 0.5742, 0.2611], ["Ca", 0.0766, 0.8663, 0.2495], ["Ca", 0.4443, 0.7932, 0.8683], ["O", 0.5823, 0.6611, 0.3538], ["Ca", 0.8835, 0.4383, 0.7829], ["O", 0.6498, 0.0864, 0.2535], ["Ca", 0.5423, 0.3297, 0.7828], ["O", 0.3306, 0.4479, 0.4722], ["O", 0.1185, 0.6878, 0.7833], ["O", 0.0837, 0.3592, 0.7772], ["O", 0.4331, 0.3388, 0.3957], ["Ca", 0.0063, 0.8012, 0.6116], ["Ca", 0.4011, 0.6353, 0.519], ["O", 0.0738, 0.6369, 0.6102], ["O", 0.2566, 0.563, 0.346], ["O", 0.4454, 0.0251, 0.5204], ["O", 0.2294, 0.9785, 0.4279], ["O", 0.9962, 0.7959, 0.5218], ["O", 0.6341, 0.9349, 0.4177], ["Ca", 0.7507, 0.313, 0.2629], ["Ca", 0.6412, 0.3765, 0.3722], ["O", 0.8825, 0.9346, 0.6096], ["O", 0.0344, 0.2144, 0.2271], ["Ca", 0.618, 0.6848, 0.7809], ["O", 0.8663, 0.4351, 0.5208], ["Ca", 0.9633, 0.7735, 0.7872], ["Ca", 0.8262, 0.0484, 0.2546], ["O", 0.3226, 0.1281, 0.7763], ["Ca", 0.8162, 0.8694, 0.8771], ["O", 0.7619, 0.5616, 0.7871], ["Ca", 0.7626, 0.7061, 0.3015], ["O", 0.6395, 0.2132, 0.4272], ["O", 0.3824, 0.7557, 0.4557], ["O", 0.8939, 0.4334, 0.6978], ["O", 0.7567, 0.5737, 0.4347], ["O", 0.8951, 0.4334, 0.87], ["Ca", 0.0811, 0.6426, 0.5195], ["Ca", 0.645, 0.1961, 0.6981], ["O", 0.002, 0.4215, 0.2614], ["Ca", 0.0067, 0.3032, 0.5223], ["Ca", 0.1973, 0.5225, 0.6141], ["O", 0.7543, 0.5681, 0.6097], ["Ca", 0.061, 0.366, 0.863], ["Ca", 0.3822, 0.4595, 0.3403], ["O", 0.6512, 0.2134, 0.6091], ["H", 0.4168, 0.4762, 0.2284], ["H", 0.3136, 0.1004, 0.1806], ["H", 0.029, 0.2977, 0.2327], ["H", 0.7943, 0.5613, 0.2212], ["H", 0.812, 0.0931, 0.8735], ["H", 0.0056, 0.8361, 0.8781], ["H", 0.1493, 0.1868, 0.878], ["H", 0.6447, 0.9893, 0.918]]}, "definitions": "The barrier for holes is the channel's valence edge less the insulator's, and that for electrons is the insulator's conduction edge less the channel's. By our own rule, the glass's valence edge passes over one filled level for every 20 anions, which in oxides usually puts it 0.2 to 0.7 eV under the highest, and with nitrogen can put it further. Its conduction edge passes over up to as many empty levels that are spread over fewer than ten atoms.", "notes_on_the_results": {"caveats": ["Half or more of this design's stacks partly crystallised, so its mean barriers aren't those of a wholly amorphous insulator."]}, "run_times": ["r²SCAN and HSE06 on the channel in our DFT code, 2 runs (3 to 12 atoms): 24 to 45 s each on 16 vCPUs (AMD EPYC, Intel Xeon).", "melt, quench and vibrations of the glass with PET-MAD, 6 runs (112 atoms): 1,870 to 2,284 s each on 4 vCPUs (AMD EPYC).", "r²SCAN relaxation of the glass in our DFT code, 6 runs (112 atoms): 133 to 741 s each on 16 vCPUs (AMD EPYC).", "levels of the glass in our DFT code, once with HSE06 and twice with dielectric-dependent PBE0, 6 runs (112 atoms): 326 to 710 s each on 16 vCPUs (AMD EPYC, Intel Xeon).", "melt and quench of the film with PET-MAD, 16 runs (144 atoms): 1,936 to 2,620 s each on 4 vCPUs (AMD EPYC).", "relaxation of the sheet on the film with PET-MAD and D3, 16 runs (180 atoms): 167 to 619 s each on 4 vCPUs (AMD EPYC, Intel Xeon).", "r²SCAN+rVV10 relaxation of the stack in our DFT code, 16 runs (180 atoms): 101 to 288 s each on 16 vCPUs (AMD EPYC, Intel Xeon)."]}